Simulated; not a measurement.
{"formula": "CrNiSb2", "space_group": "P-3m1", "property": "altermagnetism and spin splitting", "method": {"name": "r²SCAN", "program": "dft", "known_error": "Its classing of a given order agreed with a second analysis for all 137 antiferromagnets in our tests, so it is as sure as the calculated order and structure."}, "notes": ["The values leave out spin–orbit coupling.", "The remaining notes are on the crystal's structure and ground state.", "r²SCAN puts the magnetic metals Cr, Fe and Co too low in energy beside many of their compounds, so one that has been made can seem unstable, most of all where that element is among its competing phases.", "r²SCAN can give a metal moments that are too large, or that the real one lacks, and can choose the wrong order."], "values": {"is_altermagnet": false, "largest_spin_moment_within_a_sphere_μB": 3.46}, "structure": {"cell": {"a": 4.026, "c": 5.478}, "sites": [["Cr", "1a", 0, 0, 0], ["Ni", "1b", 0, 0, 0.5], ["Sb", "2d", "1/3", "2/3", 0.2815]], "relaxed_in": "r²SCAN", "starting_structure": "a calculated one from the Alexandria database"}, "ground_state": {"method": "r²SCAN", "program": "dft", "energy_above_hull_meV_per_atom": 44, "magnetic_order": "antiferromagnetic"}, "notes_on_the_results": {"notes": ["In the calculated order, spins are parallel out to 4.03 Å, and opposed in all of the Cr–Cr pairs at 5.48 Å and in all at 6.80 Å. The real crystal's pattern can be another.", "It isn't an altermagnet, since a translation takes one spin's atoms to the other's, which makes the two spins' bands the same at every k-point. None of the orders that were searched is one."]}}